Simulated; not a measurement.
{"formula": "Sm2SCl4", "space_group": "C2/c", "property": "Seebeck coefficient against doping and temperature", "of": {"carriers": "holes"}, "method": {"name": "Boltzmann equation at a constant relaxation time, on HSE06's bands without spin–orbit coupling, as our own script fitted them to its levels and r²SCAN's", "program": "Our DFT code and BoltzTraP2 26.3.1", "known_error": "In our only tests with gaps over 1 eV in r²SCAN, on three oxides and TiCoSb, whose gaps reach 2.2 eV, it fell short of all 14 measured coefficients, typically by a third. Those tests were with spin–orbit coupling."}, "notes": ["BoltzTraP2 interpolated the bands from 239 k-points that symmetry leaves distinct, and misses further points near the edges by about 1 meV.", "Each mass is that of one parabolic band with as many holes and the same conductivity or Seebeck coefficient.", "The values without an axis are for grains of all orientations side by side. In so low a symmetry the axes are the conductivity's principal ones, which are found anew at each doping and temperature.", "While one sign of carrier conducts, the coefficient depends on how the relaxation time changes with energy, and not on its length. The second set of values has scattering in proportion to the density of states, which in doped crystals missed measurements by more, nearly always falling short, and sometimes had the wrong sign.", "Doping only moves the Fermi level in the static crystal's bands, which is crude at 10²¹ per cm³. Phonon drag and polarons are left out, and whether the crystal can be so doped or so heated isn't calculated.", "The remaining notes are on the crystal's structure and ground state.", "Sm is calculated as trivalent, with its 4f electrons held in the core, so their moment and levels are left out. Its PAW file is pslibrary's, regenerated with an added f projector that was set by agreement with VASP.", "Sm's empty 4f level may really lie below the conduction band, and narrow the gap.", "The gap in r²SCAN is usually too narrow, unless a real 4f level lies inside it."], "caution": "Some of these results are doubtful; see the notes after them.", "values": {"net_doping_per_cm3": [1e+18, 1e+19, 1e+20, 1e+21], "seebeck_coefficient_microvolt_per_K": {"300 K": [705, 507, 311, 127], "600 K": [767, 569, 371, 173], "900 K": [795, 597, 398, 199]}, "seebeck_coefficient_with_scattering_by_density_of_states_microvolt_per_K": {"300 K": [634, 436, 246, 100], "600 K": [744, 546, 350, 168], "900 K": [792, 593, 396, 203]}, "seebeck_coefficient_by_axis_microvolt_per_K": {"best conducting": {"300 K": [709, 511, 315, 128], "600 K": [762, 564, 365, 164], "900 K": [785, 586, 388, 186]}, "second": {"300 K": [702, 503, 307, 124], "600 K": [774, 576, 378, 184], "900 K": [806, 608, 410, 212]}, "third": {"300 K": [695, 497, 304, 135], "600 K": [780, 582, 384, 191], "900 K": [818, 620, 422, 225]}}, "conductivity_over_relaxation_time_1e18_per_ohm_m_s": {"300 K": [0.0095, 0.095, 0.93, 8.0], "600 K": [0.007, 0.07, 0.7, 6.3], "900 K": [0.0057, 0.057, 0.57, 5.3]}, "conductivity_over_relaxation_time_by_axis_1e18_per_ohm_m_s": {"best conducting": {"300 K": [0.017, 0.17, 1.7, 15], "600 K": [0.013, 0.13, 1.3, 11], "900 K": [0.01, 0.1, 1.0, 9.1]}, "second": {"300 K": [0.0081, 0.081, 0.79, 6.5], "600 K": [0.006, 0.06, 0.59, 5.4], "900 K": [0.0051, 0.051, 0.51, 4.8]}, "third": {"300 K": [0.003, 0.03, 0.28, 2.3], "600 K": [0.0022, 0.022, 0.22, 2.1], "900 K": [0.002, 0.02, 0.2, 1.9]}}, "fermi_level_below_the_valence_band_top_eV": {"300 K": [-0.15, -0.09, -0.03, 0.05], "600 K": [-0.36, -0.24, -0.12, 0.02], "900 K": [-0.58, -0.4, -0.22, -0.03]}, "conductivity_mass_in_electron_masses": {"300 K": [3.0, 3.0, 3.0, 3.5], "600 K": [4.0, 4.0, 4.1, 4.5], "900 K": [4.9, 4.9, 5.0, 5.4]}, "seebeck_mass_in_electron_masses": {"300 K": [5.2, 5.2, 5.2, 4.9], "600 K": [4.2, 4.2, 4.1, 3.8], "900 K": [3.4, 3.4, 3.4, 3.2]}, "highest_power_factor_over_relaxation_time_1e10_W_per_m_K2_s": {"300 K": 14, "600 K": 19, "900 K": 21}, "doping_at_that_power_factor_per_cm3": {"300 K": 6e+20, "600 K": 8e+20, "900 K": 1e+21}, "seebeck_coefficient_at_that_power_factor_microvolt_per_K": {"300 K": 172, "600 K": 189, "900 K": 199}, "gap_of_these_bands_eV": 4.59}, "structure": {"cell": {"a": 15.259, "b": 6.429, "c": 7.032, "beta": 98.06}, "sites": [["Sm", "8f", 0.1073, 0.2072, 0.0778], ["S", "4e", 0, 0.9347, 0.25], ["Cl", "8f", 0.0885, 0.3952, 0.4245], ["Cl", "8f", 0.2202, 0.0804, 0.8198]], "relaxed_in": "r²SCAN", "starting_structure": "a measured one from the Crystallography Open Database"}, "ground_state": {"method": "r²SCAN", "program": "our DFT code", "energy_above_hull_meV_per_atom": 2, "magnetic_order_without_4f_moments": "none"}, "notes_on_the_results": {"notes": ["The bands are r²SCAN's, corrected by a fit to HSE06's own levels at 56 k-points. Near the edges the fit misses a point that is left out of it by about 2 meV, on average.", "The bands have a gap of 4.59 eV, against a gap of 3.93 eV in r²SCAN. The 4f electrons of Sm are held in the core. That leaves out their moments, which would scatter the carriers, and their levels, which may lie in the gap and trap them.", "Within 0.3 eV of their top, the valence bands have maxima at a point near k = (0.02, 0.42, 0) (2 valleys), at Γ (one valley, 0.03 eV lower), at Γ (one valley, 0.05 eV lower) and at Γ (one valley, 0.28 eV lower). Here k is in the reciprocal axes of the conventional cell. Valleys with a barrier of under 15 meV between them count as one.", "These bands leave out spin–orbit coupling, which our DFT code can't give with the PAW files that we made to hold 4f in the core. It would change the coefficient wherever it splits or moves a band's edge. In VASP's r²SCAN, the bands have a gap of 3.90 eV with it, and a gap of 3.92 eV without.", "The highest power factor is sought among the dopings of 10¹⁷ to 10²¹ per cm³ that give the coefficient the carriers' own sign, and leave the Fermi level within 0.5 eV of the gap. At 900 K it is still rising at one of those limits."]}, "run_times": {"this_property": ["Our DFT code, r²SCAN single point with band energies, 3 runs (14 atoms, 30 k-points): from 13 s (bands at 5 k-points) to 31 s (bands at 37 k-points) on 4 vCPUs (Intel Xeon), summing to 65 s.", "Our DFT code, r²SCAN single point with band energies, 2 runs (14 atoms, 30 k-points): 11 s (bands at 63 k-points) and 33 s (bands at 174 k-points) on 16 vCPUs (Intel Xeon).", "Gaussian-process model of a hybrid's correction to the bands, 3 runs: 1 to 2 s each on 4 vCPUs (AMD EPYC), summing to 4 s.", "Our DFT code, HSE06 single point with band energies, 2 runs (14 atoms, 18 k-points, light settings): 2.6 min (bands at 28 k-points) and 3.8 min (bands at 20 k-points) on 16 vCPUs.", "BoltzTraP2, band interpolation and Boltzmann transport (14 atoms, 15 bands, 239 irreducible k-points): 3 s on 4 vCPUs (AMD EPYC).", "BoltzTraP2, band interpolation and search for valleys (14 atoms, 15 bands, 239 irreducible k-points): 2 s on 4 vCPUs (AMD EPYC).", "Together these used 2.0 vCPU-hours."]}}